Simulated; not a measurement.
{"formula": "RaSrTa2O7", "space_group": "Immm", "property": "refractive index and optical absorption", "method": {"name": "r²SCAN by independent particles, moved to HSE06's gap, without excitons, local fields, phonons or spin–orbit coupling", "program": "dft", "known_error": "In our tests on 54 crystals with direct gaps over 1.2 eV, it missed the refractive index measured below the gap by 3% on average, while Abbe numbers were about a quarter too high, and absorption near the edge was often only half the measured."}, "notes": ["The onsets share the error of HSE06's gap. In our tests on 25 oxides of early transition metals to which it gave 2 to 4 eV, HSE06 missed the measured gap, mostly an edge of absorption, by 0.4 eV on average, and was usually too wide.", "Coordinates of k are in the reciprocal axes of the conventional cell.", "The remaining notes are on the crystal's structure and ground state.", "Nearly all the compounds of Ra from which the hull is built are copies of like elements' compounds, so a missing competing phase is likelier than usual.", "The gap in r²SCAN is typically 20 to 30% too narrow, by our tests."], "values": {"refractive_index_at_long_wavelengths": 2.02, "electronic_permittivity": 4.07, "refractive_index_at_589_nm": 2.06, "refractive_index_at_589_nm_by_polarisation": {"along a": 2.05, "along b": 2.06, "along c": 2.08}, "birefringence_at_long_wavelengths": 0.03, "birefringence_at_589_nm": 0.029, "abbe_number": 32, "onset_of_direct_absorption_at_1_per_μm_eV": 4.78, "onset_above_band_gap_eV": 1.05, "onset_of_direct_absorption_at_10_per_μm_eV": 5.01, "direct_absorption_at_589_nm_per_μm": 0, "efficiency_of_an_ideal_solar_cell_0.5_μm_thick_by_direct_absorption_percent": 0.0}, "structure": {"cell": {"a": 3.999, "b": 7.877, "c": 20.701}, "sites": [["Ra", "4i", 0, 0, 0.2364], ["Sr", "2a", 0, 0, 0], ["Sr", "2d", 0.5, 0, 0.5], ["Ta", "8l", 0, 0.2513, 0.3995], ["O", "4h", 0, 0.2159, 0.5], ["O", "4i", 0, 0, 0.3924], ["O", "4j", 0.5, 0, 0.0791], ["O", "8l", 0, 0.2464, 0.0905], ["O", "8l", 0, 0.2913, 0.3108]], "relaxed_in": "r²SCAN", "starting_structure": "a guess, made by putting other elements into another crystal's structure, with its cell estimated from like compounds, by learned potentials and a fit to DFT's volumes"}, "ground_state": {"method": "r²SCAN", "program": "dft", "energy_above_hull_meV_per_atom": 0, "magnetic_order": "none"}, "notes_on_the_results": {"notes": ["Every transition is moved up by 1.01 eV, which makes the least direct gap 4.18 eV, as in HSE06. The band gap in HSE06 is 3.74 eV, and without phonons nothing is absorbed between the two.", "The transition across r²SCAN's least direct gap, at the zone-boundary point k = (0, 0, 1), is forbidden or nearly so: its Kane energy 2|p|²/m is under 0.01 eV. The first transition at that point whose mean Kane energy is 1 eV or more lies 0.69 eV higher.", "Direct absorption that is under 1 per μm, but can still matter in a thick piece, begins at the least direct gap of 4.18 eV.", "Some polarisation reaches 1 per μm at 4.74 eV, and at 5.54 eV all of them do, a spread of 0.80 eV. By axis, it is first reached at 4.74 eV along a, 4.80 eV along b and 5.54 eV along c.", "Up to 11 eV, the mean ε₂, smoothed by 0.1 eV, has peaks of 5.7 at 7.2 eV and 4.1 at 10.0 eV."]}, "run_times": {"this_property": ["HSE06 single point with band energies (22 atoms, 36 k-points, bands at 3 k-points): 35 s on 32 vCPUs (Intel Xeon).", "r²SCAN single point with independent-particle optics, 2 runs (22 atoms, 60 k-points): 46 s (1 k-point for the optics, 76 empty bands) and 15 min (109 empty bands, k·p interpolation between the k-points) on 4 vCPUs (Intel Xeon).", "Together these used 83 vCPU-minutes."]}}